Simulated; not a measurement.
{"formula": "MoO3", "space_group": "Pm-3m", "property": "effective masses", "method": {"name": "r²SCAN without spin–orbit coupling or phonons, as the bare bands' conductivity masses, averaged over each edge's carriers at 300 K", "program": "The DFT code and BoltzTraP2 26.3.1"}, "notes": ["The distance to the next band is the least at one k-point, among the states within 0.1 eV of the edge."], "caution": "Some of these results are doubtful; see the notes after them.", "structure": {"cell": {"a": 3.79}, "sites": [["Mo", "1a", 0, 0, 0], ["O", "3d", 0.5, 0, 0]], "relaxed_in": "r²SCAN", "starting_structure": "a calculated one from the Alexandria database"}, "values": {"electron_mass_mₑ": 0.24, "electron_density_of_states_mass_mₑ": 1.9, "effective_density_of_conduction_states_at_300_K_per_cm3": 6.8e+19, "conduction_bottom_at": "Γ", "distance_to_the_next_conduction_band_eV": 0.0, "hole_mass_mₑ": 1.9, "hole_density_of_states_mass_mₑ": 10, "effective_density_of_valence_states_at_300_K_per_cm3": 8.3e+20, "valence_top_at": "R", "distance_to_the_next_valence_band_eV": 0.0}, "ground_state": {"method": "r²SCAN", "program": "dft", "energy_above_hull_meV_per_atom": 116, "magnetic_order": "none"}, "notes_on_the_results": {"notes": ["Three bands meet at the conduction bottom, to within 5 meV.", "Three bands meet at the valence top, to within 5 meV.", "The gap of these bands, 0.19 eV, is well under HSE06's with spin–orbit coupling, 0.77, so a light band's mass is probably too light.", "The remaining notes are on the crystal's structure and ground state.", "The crystal lies 116 meV per atom above another structure of this formula, one from the Materials Project in space group P2_1/c.", "Another structure of this formula, a measured one (COD 9014987) in space group Pnma, lies 89 meV per atom below the crystal.", "In r²SCAN, a gap as narrow as this crystal's is often half the real one, or less."], "on_the_method": {"known_error": "These bands' gap is far from HSE06's, which our tests don't cover, and a light band's mass can then be off by a factor of two or more."}}, "run_times": {"this_property": ["r²SCAN single point with band energies, 7 runs (4 atoms, 500 k-points): from 4 s (bands at 56 k-points) to 7 s (bands at 320 k-points) on 4 vCPUs (AMD EPYC), summing to 39 s.", "BoltzTraP2, band interpolation and Boltzmann transport (4 atoms, 6 bands, 718 irreducible k-points): 99 s on 4 vCPUs (AMD EPYC).", "Together these used 9.2 vCPU-minutes."]}}